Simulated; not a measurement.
{"formula": "Sr3Sn2As4", "space_group": "P2_1/c", "property": "a calculation that gave no result", "of": {"calculation": "the electrons' response", "settings": {"functional": "hse06"}}, "method": {"name": "the electrons' response in HSE06, for the crystal as relaxed in r²SCAN+rVV10", "program": "dft"}, "caution": "The crystal's structure or ground state is in some doubt; see the notes after the results.", "structure": {"cell": {"a": 7.716, "b": 19.201, "c": 7.724, "beta": 111.97}, "sites": [["Sr", "4e", 0.2119, 0.1824, 0.009], ["Sr", "4e", 0.2592, 0.0607, 0.511], ["Sr", "4e", 0.263, 0.5615, 0.5058], ["Sn", "4e", 0.2069, 0.6223, 0.0288], ["Sn", "4e", 0.3206, 0.7436, 0.9102], ["As", "4e", 0.0045, 0.0544, 0.7588], ["As", "4e", 0.0227, 0.6826, 0.2224], ["As", "4e", 0.4745, 0.1949, 0.7721], ["As", "4e", 0.4913, 0.0634, 0.2464]], "relaxed_in": "r²SCAN+rVV10", "starting_structure": "a calculated one from the Materials Project"}, "ground_state": {"method": "r²SCAN+rVV10", "program": "dft", "energy_above_hull_meV_per_atom": 0, "magnetic_order": "none"}, "notes_on_the_results": {"notes": ["It was stopped before it finished.", "The remaining notes are on the crystal's structure and ground state.", "Learned potentials relaxed some other structures of this formula and put them higher, and DFT didn't calculate them, so one may still be lower.", "At its size, the gap in r²SCAN+rVV10 is typically 20 to 40% too narrow, by our tests, and can be under half the real one."]}, "run_times": {"this_calculation": ["HSE06 single point (36 atoms, 8 k-points): 2.5 min on 16 vCPUs (Intel Xeon).", "HSE06 DFPT permittivity and Born charges with their ground state, unfinished (36 atoms, 8 k-points): 10 h on 32 vCPUs (Intel Xeon).", "Together these used 321 vCPU-hours."]}}